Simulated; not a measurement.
{"material": "amorphous Ge₂₅In₁₆Sb₁₁Se₄₈", "nominal_atomic_percent": {"Ge": 25.0, "In": 16.0, "Sb": 11.0, "Se": 48.0}, "how_its_cells_were_made": "A learned potential (a NEP) cooled 6 melts of about 100 atoms (starting temperature 1200 K) at 0.7 K/ps, under 0.3 GPa, and another, PET-MAD, annealed them. VASP, in r²SCAN+rVV10 without spin, then relaxed each glass's atoms and volume at 0 K. The melts were cooled under a load, which was chosen to bring six trial glasses near their measured densities. So fast a quench leaves more disorder than a real glass has, and the composition may really crystallise or unmix.", "cell": "Number 3 of 6. One cell's values scatter about the glass's.", "atoms_in_the_cell": {"Ge": 24, "In": 15, "Sb": 11, "Se": 46}, "structure": {"method": "A learned potential's quench, last relaxed in r²SCAN+rVV10 by our DFT code.", "cubic_cell_side_angstrom": 13.73, "positions_angstrom": {"Ge": [[5.26, 2.11, 12.07], [9.06, 2.6, 7.55], [7.58, 1.23, 9.17], [7.23, 10.06, 3.11], [1.4, 10.95, 12.77], [11.19, 1.52, 4.28], [11.53, 1.82, 6.82], [0.25, 0.67, 6.37], [8.99, 9.14, 9.03], [3.46, 7.82, 7.3], [5.43, 2.36, 8.46], [13.46, 1.34, 2.91], [10.65, 9.64, 3.82], [1.6, 6.23, 0.0], [10.91, 5.51, 10.91], [7.94, 11.38, 10.0], [6.29, 9.25, 6.57], [6.78, 5.74, 10.25], [1.87, 1.2, 13.25], [11.87, 13.35, 13.25], [8.97, 6.48, 9.37], [0.09, 0.08, 0.84], [5.29, 4.86, 8.4], [3.3, 9.18, 13.05]], "In": [[10.5, 7.2, 0.55], [8.25, 1.62, 1.27], [3.4, 12.28, 2.51], [10.89, 10.84, 13.64], [3.34, 3.52, 1.4], [0.22, 8.36, 6.2], [4.1, 11.91, 9.43], [7.42, 9.15, 13.32], [7.42, 13.06, 13.29], [12.27, 11.4, 7.22], [6.2, 5.67, 0.26], [1.79, 4.62, 6.22], [12.67, 3.73, 0.15], [0.24, 8.04, 10.42], [3.76, 8.09, 3.05]], "Sb": [[7.57, 1.74, 5.47], [13.07, 2.32, 9.84], [7.54, 3.3, 11.18], [8.7, 12.77, 5.6], [4.68, 0.08, 0.15], [11.73, 6.86, 7.11], [4.06, 1.51, 6.27], [12.65, 13.28, 10.68], [4.83, 11.43, 5.89], [6.34, 5.03, 5.92], [12.59, 6.05, 3.46]], "Se": [[1.79, 8.43, 1.21], [1.57, 9.17, 8.35], [0.85, 11.6, 1.34], [12.87, 10.39, 4.87], [4.7, 5.62, 2.38], [12.78, 4.55, 5.71], [1.8, 2.18, 7.54], [1.8, 6.86, 4.72], [1.53, 13.12, 11.48], [5.88, 7.25, 11.92], [8.23, 4.09, 13.55], [11.44, 9.4, 8.77], [3.98, 1.39, 10.15], [10.64, 3.11, 10.38], [8.04, 7.39, 1.51], [9.82, 8.85, 12.14], [0.77, 3.07, 11.97], [5.43, 8.7, 8.72], [3.88, 3.67, 4.88], [8.65, 9.45, 6.63], [5.14, 1.69, 2.08], [5.3, 9.73, 1.5], [1.47, 0.32, 4.21], [11.92, 9.12, 1.71], [2.45, 7.28, 11.59], [10.86, 4.8, 1.91], [2.96, 10.29, 4.48], [13.11, 10.17, 11.72], [12.95, 5.84, 9.44], [9.12, 2.82, 3.63], [5.98, 7.53, 4.94], [10.88, 1.71, 0.17], [10.42, 13.08, 3.63], [10.5, 7.22, 4.53], [4.12, 4.14, 12.7], [10.53, 13.33, 7.58], [0.84, 12.48, 7.7], [9.23, 12.94, 11.29], [12.89, 6.29, 13.07], [0.76, 3.54, 2.25], [6.23, 12.33, 3.9], [8.48, 11.21, 1.16], [8.77, 5.14, 7.24], [2.97, 5.6, 8.52], [6.77, 12.67, 8.19], [6.17, 10.99, 11.62]]}}, "density": {"method": "The volume that VASP's r²SCAN+rVV10 gave after the learned potential's quench.", "known_error": "It was about 4% under the measured density in 32 chalcogenide glasses and films.", "g_per_cm3": 5.41}, "thermal_conductivity": {"method": "Calculated by the harmonic theory of Allen and Feldman, in r²SCAN+rVV10 without spin, by our plane-wave PAW DFT code. That relaxed the cell's atoms again at its volume, to 0.003 eV/Å, and found its force constants by perturbation theory, at 300 eV and Γ. They were interpolated to 4×4×4 wavevectors. The long-ranged forces of the Born charges are left out in this cell, where the filled and empty levels at that k-point, which may be a defect's, lie within 0.5 eV, and the levels there are smeared by 0.05 eV. A mode's diffusivity sums its couplings to the others by the heat flux, and we gave that sum's delta function a Gaussian's standard deviation of 0.42 meV, which is four spacings of the lower half of the modes. The modes have Bose–Einstein statistics, and the structure is frozen at every temperature. Anharmonicity, the long free paths of sound waves, any electrons' heat and a film's interfaces are left out.", "known_error": "It usually reads low, and it failed its check on changes. For about 35 chalcogenide glasses and films at room temperature, it gave a median of about 0.75 of the measured value, and 0.6 to 1.15 for eight in ten. Most bulk selenides read about 0.7, as did Ge₂Sb₂Te₅, the best-measured film, while one laboratory's films and two Te-rich glasses mostly read high. It followed the changes among bulk Ge–Ga–Se glasses, but among like tellurides it did worse than assuming none. Other temperatures are unchecked, and many such glasses soften or crystallise below 600 K.", "at_300_k_w_per_m_k": 0.208, "along_x_y_and_z_at_300_k_w_per_m_k": [0.204, 0.224, 0.197], "by_temperature_w_per_m_k": {"100 K": 0.185, "150 K": 0.198, "200 K": 0.204, "250 K": 0.207, "300 K": 0.208, "400 K": 0.21, "500 K": 0.211, "600 K": 0.211}}, "run_times": ["r²SCAN+rVV10 relaxation, perturbation theory and Allen–Feldman sums in our DFT code (96 atoms): 702 s on 16 vCPUs (AMD EPYC)."]}